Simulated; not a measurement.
{"formula": "BaAg2GeAs", "space_group": "I4mm", "property": "relaxed structure and formation energy", "method": {"name": "r²SCAN", "program": "dft", "known_error": "On compounds other than oxides and halides in our tests, it missed measured formation enthalpies by 0.06 eV per atom and volumes by 1.6% on average. Its competing phases and elements may have used any of our builds. Put on one zero, their energies agreed within 0.13 meV per atom in nine of ten, but about one magnetic run in fifty ended in another state."}, "notes": ["A learned potential took the relaxation's first steps, and DFT finished it. No distortion of lower symmetry was looked for, except any that an order of spins or orbitals brings, so the crystal may be unstable against one.", "The hull is built from a list of measured and predicted phases of these elements, in the same method. Most of those were relaxed by a learned potential and then loosely by DFT, which in a few left the potential's cell as it was.", "In our tests the cohesive energies of 22 transition metals missed by 0.4 eV per atom on average, and a compound carries its elements' errors in proportion.", "The states at the Fermi level are averaged over about 0.1 eV.", "Our list of phases has no other structure of this formula, so none was compared."], "values": {"formation_energy_eV_per_atom": -0.506, "energy_above_hull_meV_per_atom": 62, "cohesive_energy_eV_per_atom": 3.41, "band_gap_eV": 0.0, "states_at_fermi_level_per_eV_per_atom": 0.24, "unenhanced_sommerfeld_coefficient_mJ_per_K2_per_mol_of_atoms": 0.57, "density_g_per_cm3": 7.15, "volume_Å3_per_atom": 23.24, "magnetic_order": "none", "dimensions_of_bonding": 3, "is_polar": true, "nearest_neighbours_Å": {"Ge–As": 2.5, "Ag–Ge": 2.66, "Ba–As": 3.43}, "neighbours": {"Ba": "4 As at 3.43 Å [BaAs₄, all to one side, with angles of 84 and 143°]", "Ag": "2 Ge at 2.66 Å, 2 As at 2.84 Å and 4 Ag at 3.25 Å", "Ge": "1 As at 2.50 Å and 4 Ag at 2.66 Å", "As": "1 Ge at 2.50 Å, 4 Ag at 2.84 Å and 4 Ba at 3.43 Å"}, "shortest_distances_of_other_pairs_Å": {"Ba–Ge": 3.55, "Ba–Ag": 3.58}, "lowest_mixture_of_other_formulas": [{"formula": "BaAgAs", "space_group": "P6_3/mmc", "share_of_atoms": 0.6, "formation_energy_eV_per_atom": -0.946, "structure_is_from": "the Materials Project"}, {"formula": "Ag", "share_of_atoms": 0.2}, {"formula": "Ge", "share_of_atoms": 0.2}], "energy_above_that_mixture_meV_per_atom": 62}, "structure": {"cell": {"a": 4.603, "c": 10.97}, "sites": [["Ba", "2a", 0, 0, 0], ["Ag", "4b", 0, 0.5, 0.2497], ["Ge", "2a", 0, 0, 0.6289], ["As", "2a", 0, 0, 0.4012]], "relaxed_in": "r²SCAN", "before_relaxation": {"source": "a calculated one from the Open Quantum Materials Database", "space_group": "I4mm", "cell": {"a": 4.636, "c": 11.123}, "sites": [["Ba", "2a", 0, 0, 0], ["Ag", "4b", 0, 0.5, 0.2493], ["Ge", "2a", 0, 0, 0.6264], ["As", "2a", 0, 0, 0.3972]]}}, "notes_on_the_results": {"notes": ["Through its 4 As, Ba shares edges with 4 Ba, and corners with 4 Ba (Ba–As–Ba 143°). That count leaves out Ag and Ge.", "The formation energy is relative to bcc Ba, fcc Ag, diamond Ge and black As (not its usual form).", "No lower state came from starting with parallel spins."]}, "run_times": {"relaxation_and_ground_state": ["The learned potential PET-MAD, first guess at the structure, which DFT may not use (5 atoms): 9 s on 4 vCPUs (Intel Xeon).", "r²SCAN single point, 5 runs (5 atoms): from 6 s (256 k-points, light settings) to 14 s (864 k-points) on 4 vCPUs (AMD EPYC), summing to 48 s.", "r²SCAN relaxation (5 atoms, 400 k-points, 5 steps): 19 s on 4 vCPUs (AMD EPYC).", "r²SCAN single point with band energies (5 atoms, 400 k-points, bands at 172 k-points): 29 s on 4 vCPUs (AMD EPYC).", "Together these used 7.0 vCPU-minutes."]}}